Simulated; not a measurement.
{"formula": "Mn2RhS6", "space_group": "C2/m", "property": "lattice thermal conductivity", "of": {"temperature_K": 300}, "method": {"name": "harmonic phonons by finite displacements in r²SCAN+rVV10", "program": "Our DFT code for the forces and phonopy 4.13 for the interpolation, with our own scripts for the force constants and sums", "known_error": "In our tests of r²SCAN, 11 of 136 crystals with a measured structure had an imaginary mode, and in 7 crystals whose lowest mode was at 20i to 73i cm⁻¹, VASP's lay within 9 cm⁻¹ of it."}, "notes": ["The electrons are smeared by 0.15 eV, which weakens any anomaly that comes from the Fermi surface.", "The k-points can move a metal's low modes far: in our tests a denser mesh raised one by half in one metal, and made a large imaginary one real in another.", "Wavevectors q are in the reciprocal axes of the conventional cell.", "The remaining notes are on the crystal's structure and ground state.", "Without a U, r²SCAN+rVV10 can turn an insulating sulfide or selenide with moments into a metal, as r²SCAN did GaV₄S₈ in our tests, though most such metals had no gap in HSE06 either.", "r²SCAN+rVV10 can give a metal moments that are too large, or that the real one lacks, and can choose the wrong order."], "caution": "Some of these results are doubtful; see the notes after them.", "structure": {"cell": {"a": 14.795, "b": 3.394, "c": 6.707, "beta": 104.22}, "sites": [["Mn", "4i", 0.3335, 0, 0.6681], ["Rh", "2a", 0, 0, 0], ["S", "4i", 0.1652, 0, 0.0924], ["S", "4i", 0.1692, 0, 0.5733], ["S", "4i", 0.4947, 0, 0.7529]], "relaxed_in": "r²SCAN+rVV10", "starting_structure": "a calculated one from the Alexandria database"}, "values": {"conductivity_W_per_m_K": null}, "ground_state": {"method": "r²SCAN+rVV10", "program": "our DFT code", "energy_above_hull_meV_per_atom": 78, "magnetic_order": "ferromagnetic"}, "notes_on_the_results": {"notes": ["No conductivity was calculated, since the Boltzmann equation needs every phonon to be real.", "The imaginary modes weren't calculated again with more k-points, although too few can make one where the bands are steep.", "There are imaginary modes at 2 of the 6 wavevectors that were calculated. The lowest calculated mode is 111i cm⁻¹ at q = (1/2, 1/2, 1/2). It has 60% of its kinetic energy on Rh and 40% on S. So in r²SCAN the crystal would distort at 0 K, but that functional can invent such a mode in a magnetic metal. In our test it gave a stable ferromagnet (hcp Co) a mode of about 250i cm⁻¹ in two codes, where PBEsol has a real one at 266 cm⁻¹."]}, "run_times": {"this_property": ["Our DFT code, r²SCAN+rVV10 single point, 81 runs (spin-polarised): from 12 s (9 atoms, 480 k-points) to 2.3 min (18 atoms, 240 k-points) on 16 vCPUs, summing to 95 min.", "phonopy, phonon spectrum and thermal properties from given force constants (9 atoms): 2 s on 4 vCPUs (AMD EPYC).", "phonopy, phonon density of states from given force constants (9 atoms): 2 s on 4 vCPUs (AMD EPYC).", "Together these used 25 vCPU-hours."]}}